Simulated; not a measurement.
{"formula": "Ba4AlIr2O10", "space_group": "Cmc2_1", "property": "refractive index and optical absorption", "method": {"name": "r²SCAN by independent particles, moved to HSE06's gap, without excitons, local fields, phonons or spin–orbit coupling", "program": "The DFT code (and the DFT code for the ground state's spin–orbit coupling)", "known_error": "We have no test on magnets, and in our tests on 54 other crystals with direct gaps over 1.2 eV, it missed the refractive index measured below the gap by 3% on average."}, "notes": ["Spin–orbit coupling, which is left out, may change the gap and this spectrum.", "The onsets share the error of HSE06's gap. We have no test on such magnets, and in our tests on 44 magnetic insulators of 3d metals HSE06 missed the measured gap by 0.7 eV on average.", "The remaining notes are on the crystal's structure and ground state.", "r²SCAN can choose the wrong magnetic order, or give one to a crystal that really has none."], "caution": "Some of these results are doubtful; see the notes after them.", "structure": {"cell": {"a": 5.701, "b": 13.423, "c": 12.948}, "sites": [["Ba", "4a", 0, 0.0051, 0], ["Ba", "4a", 0, 0.2113, 0.2406], ["Ba", "4a", 0, 0.29, 0.522], ["Ba", "4a", 0, 0.4886, 0.7662], ["Al", "4a", 0, 0.3871, 0.0378], ["Ir", "4a", 0, 0.1313, 0.7335], ["Ir", "4a", 0, 0.246, 0.8858], ["O", "4a", 0, 0.0138, 0.2255], ["O", "4a", 0, 0.2081, 0.0322], ["O", "4a", 0, 0.2879, 0.733], ["O", "4a", 0, 0.4812, 0.5433], ["O", "8b", 0.2179, 0.3546, 0.9253], ["O", "8b", 0.2303, 0.1348, 0.8498], ["O", "8b", 0.2468, 0.3631, 0.1309]], "relaxed_in": "r²SCAN", "starting_structure": "a calculated one from the Materials Project"}, "values": {"refractive_index_at_long_wavelengths": 2.73, "electronic_permittivity": 7.49, "refractive_index_at_589_nm": 1.85, "refractive_index_at_589_nm_by_polarisation": {"along a": 1.3, "along b": 2.35, "along c": 1.89}, "birefringence_at_long_wavelengths": 0.479, "birefringence_at_589_nm": 1.055, "abbe_number": null, "onset_of_direct_absorption_at_1_per_μm_eV": 1.2, "onset_above_band_gap_eV": 0.02, "onset_of_direct_absorption_at_10_per_μm_eV": 1.32, "direct_absorption_at_589_nm_per_μm": 8.9, "efficiency_of_an_ideal_solar_cell_0.5_μm_thick_by_direct_absorption_percent": 32.4}, "ground_state": {"method": "r²SCAN", "program": "The DFT code, and the DFT code for spin–orbit coupling, in r²SCAN's locally collinear form", "energy_above_hull_meV_per_atom": 20, "magnetic_order": "antiferromagnetic"}, "notes_on_the_results": {"notes": ["Every transition is moved up by 1.02 eV, which makes the least direct gap 1.19 eV, as in HSE06. That is also its band gap, to within 0.02 eV.", "The transition across r²SCAN's least direct gap is forbidden or nearly so: its Kane energy 2|p|²/m is under 0.01 eV. No transition at that point up to 3.0 eV higher has a mean Kane energy of 1 eV.", "The polarisations' onsets lie close together: their spread, from where one reaches 1 per μm to where all do, is 0.08 eV.", "Up to 8 eV, the mean ε₂, smoothed by 0.1 eV, has peaks of 12 at 1.5 eV, 6.4 at 2.7 eV, 1.0 at 4.2 eV and 5.0 at 7.2 eV.", "Light of 589 nm lies above the direct gap, so the index there is the real part of a complex one, which we haven't tested and which can change fast with the wavelength. The mean index rises by 1.1150 from 656 to 486 nm, for an Abbe number of 0.8, which doesn't count, since the crystal absorbs at or near those wavelengths.", "The mean indices, the absorption, its onsets and the efficiency are from n and k averaged over the three principal polarisations, whose permittivities are the eigenvalues of the complex tensor. The electronic permittivity is the mean of those eigenvalues in the static limit, and so needn't be the mean index squared. At 589 nm the three polarisations have indices of 1.30, 1.89 and 2.35, and coefficients 4πk/λ of 15, 8.6 and 3.2 per μm. Where the polarisations differ much, a real film or powder can be far from their mean, depending on its grains' size and orientation.", "Sunlight (AM1.5G) offers 41.0 mA/cm² above the band gap of 1.18 eV, of which a film 500 nm thick on a mirror, with no reflection at its front, absorbs 39.8. With only the radiative loss of a perfect absorber with that gap, a film's efficiency would be 32.4%. That is as uncertain as the absorption near the edge.", "The shift exceeds the gap that it corrects, so the strength of the absorption near the edge is uncertain. Where that absorption is strong, the index is uncertain too, even at long wavelengths. In a magnet one shift for all transitions is crude, and those within an ion's own shell, which colour many such crystals, are missing. Its magnetic order, with its orbitals, has less symmetry than the given structure, and so adds to any difference between polarisations. Domains, or warmth, would average that part out. If p, d or f levels of Ir form a band edge, spin–orbit coupling mixes them, which can brighten a weak or forbidden transition, though not one that parity forbids.", "The order of its spins splits polarisations that the given structure makes alike, so the spread of the onsets is unsure, and the birefringence may owe something to that order.", "HSE06 can hold up moments and open a false gap in a compound of a 4d or 5d metal that is really a metal, as many ruthenates and molybdates are.", "The remaining notes are on the crystal's structure and ground state.", "In r²SCAN, a gap as narrow as this crystal's is often half the real one, or less.", "The two runs' gaps are 0.13 eV with the coupling and 0.12 eV without it. The gap with the coupling is given as it stands, so its difference from the ground state's own gap includes the change of PAW data. With the coupling, single spins ended up to 76° from their starting order and axis, so its changes include that.", "With spin–orbit coupling, Ir's spin density can point many ways within each atom, and r²SCAN has no unique form for that. The run with it takes the locally collinear form, which follows the spin's direction at each point. The gap and Ir's spin can depend strongly on that choice, and on the code. The projected form, which is the DFT code's default and takes only the spin along one axis, tends to give narrower gaps, and the multicollinear form wider ones. None is known to be the most accurate."]}, "run_times": {"this_property": ["HSE06 single point with band energies (68 atoms, 6 k-points, bands at 3 k-points, spin-polarised): 2.5 min on 32 vCPUs (AMD EPYC).", "r²SCAN single point with independent-particle optics (68 atoms, 96 k-points, 602 bands, k·p interpolation between the k-points, spin-polarised): 17 min on 32 vCPUs (Intel Xeon).", "r²SCAN single point with independent-particle optics (68 atoms, 96 k-points, 1 k-point for the optics, 198 empty bands, spin-polarised): 52 min on 16 vCPUs (Intel Xeon).", "Together these used 24 vCPU-hours."]}}